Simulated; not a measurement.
{"fragment": "CH2C(C)CH2", "formula": "C4H4", "face": "Ru(10-11)", "about": "Part of a network of reactions for the thermal atomic layer deposition of Ru on itself. The slab was cut from the crystal at rev-vdW-DF2's lattice (a = 2.711, c = 4.276 Å), and is 6.5 Å thick, with its lowest 50% of atoms held. In rev-vdW-DF2 its surface energy is 10% above that of the lowest face that was tried, (0001). In rev-vdW-DF2's tests of this slab with Cl, CO and an adatom, a finer k-mesh than the energies' moved an energy of adsorption by up to 0.02 eV (1.0%), a wider cell (where the site was the same) by 0.008 eV (0.4%), and more held layers by 0.09 eV (4.8%), where the percentages are of those energies' mean size.", "method": "Plane-wave PAW DFT. rev-vdW-DF2 made the structures and vibrations, from starts that learned potentials proposed, and r²SCAN+rVV10, optB88-vdW and RPBE are single points on those structures. optB88-vdW is close kin to rev-vdW-DF2, so their agreement shows little, and RPBE has no dispersion, so it binds large fragments too weakly. A star marks what is adsorbed. Each fragment is alone in its cell on a clean face, where a film that grows is crowded and rough. Energies are electronic, with no zero-point energy unless they say so. The slab is Ru56, with its lowest 28 atoms held, in a cell of 0.93 nm² by 22.5 Å, with a dipole correction. Its k-mesh is 2×2 shifted for structures and 3×3 for energies, which are extrapolated from a Gaussian smearing of 0.2 eV. Each energy had a search for lower electronic states. rev-vdW-DF2's also tested for a magnet, and the other methods have spin only where it found one. Free molecules and solids were relaxed in rev-vdW-DF2 too, in cells and meshes of their own, and each method has one cutoff for them and the slab. Atoms count as bonded within 1.22 times the sum of their covalent radii plus 0.1 Å, and hollows of different stacking aren't told apart. Wavenumbers are with the slab held still, so by the reduced mass the stretch of a bond to one of its atoms is too low, by up to about half where that atom is much the lighter.", "search": "The learned potential PET-MAD relaxed 112 starts, which were made by docking it at random sites. It then tried 64 changes to the lowest. Another learned potential relaxed 144 more starts. DFT relaxed 4 of the proposed structures.", "known_errors": ["Against 9 binding energies of H, O and small molecules on Ru, Rh and Ir, derived from measurements, the mean absolute error was 0.33 eV (29% of the mean size) in rev-vdW-DF2, 0.49 (43%) in r²SCAN+rVV10, 0.33 (29%) in optB88-vdW and 0.29 (25%) in RPBE. In rev-vdW-DF2, all of them were too strong. RPBE's error is mostly that of NH₃ and two alkanes, which it binds too weakly or not at all. In rev-vdW-DF2, 7 differences between them of over 0.2 eV (0.61 on average) were 25% off, and 100% had the right sign. So rev-vdW-DF2 missed our pass mark (0.2 eV and 25%, with differences under 50% off and 85% right in sign). Trends between faces are barely tested. No measured case had a halogen, a precursor or a large ligand, or was on Mo or a compound.", "A random 75 early fragments were searched again, about three times as hard and from another seed. In rev-vdW-DF2 that found a state over 0.1 eV lower (3% of a mean formation energy) in 6 of them, by at most 0.8 eV. The larger ones among them had had about 50 to 65 starts on PET-MAD, where later ones have 112."], "first_starts_that_became_something_else_on_PET-MAD": {"cyclo[C(CH2)CCH2]*": 3, "CH2CH2CC*": 1, "CH2CCH2C*": 1}, "formation_energy_eV": {"reaction": "4 CH4(g) → CH2C(C)CH2* + 6 H2(g)", "rev-vdW-DF2": 2.68, "r²SCAN+rVV10": 2.95, "optB88-vdW": 2.83, "RPBE": 4.22, "range": "1.54 eV, 49% of their mean size (0.27 eV without RPBE)", "signs": "agree"}, "in_rev-vdW-DF2": {"bonded": "C to 4 Ru; C to 2 Ru; C to 1 Ru (×2)", "bonds_to_the_slab_Å": {"C1–Ru(s)": [2.02, 2.05, 2.27, 2.36], "C2–Ru(s)": [2.36, 2.4], "C3–Ru(s)": [2.18], "C6–Ru(s)": [2.17]}, "own_bonds_Å": {"C1–C2": 1.45, "C2–C3": 1.45, "C3–H4": 1.09, "C3–H5": 1.09, "C2–C6": 1.47, "C6–H7": 1.09, "C6–H8": 1.1}, "bader_charge_e": -0.77, "bader_charges_e": {"C1": -0.55, "C2": -0.05, "C3": -0.15, "H4": 0.03, "H5": 0.06, "C6": -0.17, "H7": 0.03, "H8": 0.03}, "work_function_eV": {"clean": 5.2, "with_it": 4.67}, "d_band_centre_of_the_bonded_atoms_when_clean_eV": -1.38, "largest_move_of_a_slab_atom_Å": 0.1, "wavenumbers_cm-1": "93 176 240 297 364 383 449 556 558 642 687 861 879 932 963 1025 1248 1271 1386 1404 2941 3009 3047 3088", "poses_and_their_eV_above_it_on_the_structures_mesh": [["C to 4 Ru; C to 2 Ru; C to 1 Ru (×2)", 0.0], ["C to 4 Ru; C to 1 Ru (×2); C to 2 Ru", 0.09], ["C to 4 Ru; C to 2 Ru; C to 1 Ru (×2)", 0.14], ["C to 3 Ru; C to 1 Ru (×2); C to 2 Ru", 0.38]], "structure_Å": "C1 0.00 0.00 0.91; C2 0.16 1.11 1.82; C3 -1.05 1.80 2.23; H4 -0.93 2.77 2.72; H5 -1.85 1.18 2.64; C6 1.52 1.64 1.94; H7 1.64 2.59 2.46; H8 2.26 0.88 2.27; Ru(s) 1.32 1.60 -0.22; Ru(s) 1.28 -1.13 -0.23; Ru(s) -1.37 1.62 0.09; Ru(s) -1.39 -1.20 0.05"}, "run_times": ["a search for a fragment's poses with the learned potential PET-MAD (64 atoms): 290 s on 16 vCPUs (Intel Xeon).", "relaxations with a learned potential, and not DFT (64 atoms): 17 s on one shared H100.", "rev-vdW-DF2 relaxation of a slab, 5 runs (56 to 64 atoms): 27 to 211 s each on 16 vCPUs (AMD EPYC, Intel Xeon).", "rev-vdW-DF2 single point on a slab, with a search for lower electronic states, 3 runs (56 to 64 atoms): 19 to 538 s each on 16 vCPUs (AMD EPYC, Intel Xeon).", "r²SCAN+rVV10 single point on a slab, with a search for lower electronic states, 2 runs (56 to 64 atoms): 134 to 163 s each on 16 vCPUs (AMD EPYC).", "optB88-vdW single point on a slab, with a search for lower electronic states, 2 runs (56 to 64 atoms): 37 to 45 s each on 16 vCPUs (AMD EPYC).", "RPBE single point on a slab, with a search for lower electronic states, 2 runs (56 to 64 atoms): 30 to 65 s each on 16 vCPUs (AMD EPYC, Intel Xeon).", "rev-vdW-DF2 force constants of an adsorbate by finite differences in the DFT code, 2 runs (64 atoms): 289 to 302 s each on 16 vCPUs (AMD EPYC)."]}